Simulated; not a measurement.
{"formula": "LiPtIn2", "space_group": "Fm-3m", "property": "orbital make-up of the electronic states", "method": {"name": "r²SCAN, with Löwdin's projections of the states", "program": "our DFT code", "known_error": "In our tests on 61 crystals, our DFT code and VASP agreed within 0.05 eV on a centre and 1 point on a share nine times in ten, but another choice of orbitals often changes a share by 10 to 60% of itself, and typically moves a centre by 0.1 eV, or by 0.3 for an early metal's d and 0.7 for a metal's p."}, "notes": ["Our DFT code projects the states on free atoms' orbitals, made orthogonal by Löwdin's method, and our own script averages over energy, so counts and shares are approximate.", "A shell's centre is the mean energy of the middle 80% of its filled states, over all its element's atoms, and its marks are the means around their 10% and 90% points. Its count includes its share of the bonds, so a formally empty shell has one too.", "Energies are from the Fermi level, and states are counted down to −12 eV, or −17 for In 5s and In 5p. A shell may have gaps between its marks, so its centre is a mean and needn't be a level. Weight in a distant band can pull a mark far out, and the centre too.", "Densities of states are of both spins, and are converged to about 5%, except beside narrow peaks and in dips. Those at the Fermi level are averaged over about 0.1 eV, so beside a steep edge they take in its tail.", "The rest of the states lies in shells that aren't named, such as most elements' outer s, or in no orbital, as between the atoms. Most metals' empty p shells aren't projected on, so their neighbours' counts and shares take in part of that weight.", "These states are calculated without spin–orbit coupling, which would split In 5p and Pt 5d."], "values": {"filled_shells": {"Pt 5d": {"electrons_per_atom": 9.1, "centre_eV": -3.69, "lower_mark_eV": -5.1, "upper_mark_eV": -2.2}, "In 5s": {"electrons_per_atom": 1.1, "centre_eV": -6.51, "lower_mark_eV": -9.2, "upper_mark_eV": -2.1}, "In 5p": {"electrons_per_atom": 2.3, "centre_eV": -3.74, "lower_mark_eV": -7.7, "upper_mark_eV": -0.7}}, "states_at_the_fermi_level_per_eV_per_atom": 0.23, "mean_states_per_eV_per_atom_in_ranges_from_the_fermi_level": {"−1.5 to 0 eV": 0.3, "−0.3 to 0 eV": 0.24, "0 to 0.3 eV": 0.24, "0 to 1.5 eV": 0.21}, "shares_at_the_fermi_level_percent": {"In 5p": 61, "Pt 5d": 17, "In 5s": 13, "the rest": 9}, "states_at_the_fermi_level_per_eV_per_atom_of_its_element": {"Pt 5d": 0.15, "In 5s": 0.058, "In 5p": 0.28}}, "structure": {"cell": {"a": 6.542}, "sites": [["Li", "4a", 0, 0, 0], ["Pt", "4b", 0.5, 0.5, 0.5], ["In", "8c", 0.25, 0.25, 0.25]], "relaxed_in": "r²SCAN", "starting_structure": "a calculated one from the Materials Project"}, "ground_state": {"method": "r²SCAN", "program": "our DFT code", "energy_above_hull_meV_per_atom": 21, "magnetic_order": "none"}, "notes_on_the_results": {"notes": ["Within 1.5 eV of the Fermi level the density of states, per eV and atom and averaged over about 0.1 eV, is highest (0.37) at the lower end of that range. Within 1.5 eV of the Fermi level it is lowest (0.16) at +0.60 eV."]}, "run_times": {"this_property": ["Our DFT code, r²SCAN single point with density of states (4 atoms, 10×10×10 k-mesh, 17×17×17 k-mesh for the density of states): 11 s on 4 vCPUs (AMD EPYC)."]}}